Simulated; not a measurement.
{"formula": "VCoB", "space_group": "Cmcm", "property": "orbital make-up of the electronic states", "method": {"name": "r²SCAN, with Löwdin's projections of the states", "program": "our DFT code", "known_error": "In our tests on 61 crystals, our DFT code and VASP agreed within 0.05 eV on a centre and 1 point on a share nine times in ten, but another choice of orbitals often changes a share by 10 to 60% of itself, and typically moves a centre by 0.1 eV, or by 0.3 for an early metal's d and 0.7 for a metal's p."}, "notes": ["Our DFT code projects the states on free atoms' orbitals, made orthogonal by Löwdin's method, and our own script averages over energy, so counts and shares are approximate.", "A shell's centre is the mean energy of the middle 80% of its filled states, over all its element's atoms, and its marks are the means around their 10% and 90% points. Its count includes its share of the bonds, so a formally empty shell has one too.", "Energies are from the Fermi level, and states are counted down to −12 eV, or −17 for V 3d and B 2p. A shell may have gaps between its marks, so its centre is a mean and needn't be a level. Weight in a distant band can pull a mark far out, and the centre too.", "Densities of states are of both spins, and are converged to about 5%, except beside narrow peaks and in dips. Those at the Fermi level are averaged over about 0.1 eV, so beside a steep edge they take in its tail.", "The rest of the states lies in shells that aren't named, such as most elements' outer s, or in no orbital, as between the atoms. Most metals' empty p shells aren't projected on, so their neighbours' counts and shares take in part of that weight.", "The remaining notes are on the crystal's structure and ground state.", "r²SCAN puts the magnetic metals Cr, Fe and Co too low in energy beside many of their compounds, so one that has been made can seem unstable, most of all where that element is among its competing phases.", "r²SCAN can give a metal moments that are too large, or that the real one lacks, and can choose the wrong order."], "structure": {"cell": {"a": 3.005, "b": 13.211, "c": 2.923}, "sites": [["V", "4c", 0, 0.0897, 0.25], ["Co", "4c", 0, 0.2979, 0.25], ["B", "4c", 0, 0.4646, 0.25]], "relaxed_in": "r²SCAN", "starting_structure": "a calculated one from the Alexandria database"}, "values": {"filled_shells": {"V 3d": {"electrons_per_atom": 3.9, "centre_eV": -2.82, "lower_mark_eV": -6.3, "upper_mark_eV": -0.6}, "Co 3d": {"electrons_per_atom": 7.7, "centre_eV": -3.08, "lower_mark_eV": -4.9, "upper_mark_eV": -1.3}, "B 2p": {"electrons_per_atom": 2.7, "centre_eV": -5.11, "lower_mark_eV": -9.4, "upper_mark_eV": -2.3}}, "states_at_the_fermi_level_per_eV_per_atom": 0.62, "mean_states_per_eV_per_atom_in_ranges_from_the_fermi_level": {"−1.5 to 0 eV": 0.43, "−0.3 to 0 eV": 0.48, "0 to 0.3 eV": 0.8, "0 to 1.5 eV": 0.96}, "shares_at_the_fermi_level_percent": {"V 3d": 51, "Co 3d": 42, "B 2p": 3, "the rest": 3}, "states_at_the_fermi_level_per_eV_per_atom_of_its_element": {"V 3d": 0.96, "Co 3d": 0.78, "B 2p": 0.063}}, "ground_state": {"method": "r²SCAN", "program": "our DFT code", "energy_above_hull_meV_per_atom": 75, "magnetic_order": "ferromagnetic"}, "notes_on_the_results": {"notes": ["Within 1.5 eV of the Fermi level the density of states, per eV and atom and averaged over about 0.1 eV, is highest (1.18) at +1.20 eV. Within 1.5 eV of the Fermi level it is lowest (0.35) at −0.95 eV."]}, "run_times": {"this_property": ["Our DFT code, r²SCAN single point with density of states (6 atoms, 12×12×12 k-mesh, 22×22×22 k-mesh for the density of states, spin-polarised): 81 s on 16 vCPUs (Intel Xeon)."]}}